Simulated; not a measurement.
{"formula": "Cs3HTe", "space_group": "Pm-3m", "property": "refractive index and optical absorption", "method": {"name": "r²SCAN+rVV10 by independent particles, moved to HSE06's gap, without excitons, local fields, phonons or spin–orbit coupling", "program": "dft", "known_error": "In our tests on 54 crystals with direct gaps over 1.2 eV, it missed the refractive index measured below the gap by 3% on average, while Abbe numbers were about a quarter too high, and absorption near the edge was often only half the measured."}, "notes": ["The onsets share the error of HSE06's gap. In our tests on 150 semiconductors to which it gave 1 to 4 eV, HSE06 missed the measured gap by 0.3 eV on average, and was up to about 1 eV too narrow in ionic ones.", "The remaining notes are on the crystal's structure and ground state.", "The gap in r²SCAN+rVV10 is typically 20 to 30% too narrow, by our tests.", "With spin–orbit coupling a gap in r²SCAN+rVV10 is usually too narrow, so it needn't be nearer the real one than the gap without."], "caution": "Some of these results are doubtful; see the notes after them.", "structure": {"cell": {"a": 5.815}, "sites": [["Cs", "3c", 0, 0.5, 0.5], ["H", "1b", 0.5, 0.5, 0.5], ["Te", "1a", 0, 0, 0]], "relaxed_in": "r²SCAN+rVV10", "starting_structure": "a calculated one from the Open Quantum Materials Database"}, "values": {"refractive_index_at_long_wavelengths": 2.01, "electronic_permittivity": 4.05, "refractive_index_at_589_nm": 2.14, "abbe_number": 9.9, "onset_of_direct_absorption_at_1_per_μm_eV": 3.2, "onset_above_band_gap_eV": 0.02, "onset_of_direct_absorption_at_10_per_μm_eV": 3.46, "direct_absorption_at_589_nm_per_μm": 0, "efficiency_of_an_ideal_solar_cell_0.5_μm_thick_by_direct_absorption_percent": 2.8}, "ground_state": {"method": "r²SCAN+rVV10", "program": "dft", "energy_above_hull_meV_per_atom": 12, "magnetic_order": "none"}, "notes_on_the_results": {"notes": ["Every transition is moved up by 0.42 eV, which makes the least direct gap 3.18 eV, as in HSE06. That is also its band gap.", "The transition across r²SCAN+rVV10's least direct gap, at Γ, is allowed: its Kane energy 2|p|²/m is 2.40 eV, as a mean over polarisations. Several states lie at each end, and the Kane energy is summed over those at one end.", "Up to 10 eV, the mean ε₂, smoothed by 0.1 eV, has peaks of 5.8 at 4.6 eV and 4.2 at 6.8 eV.", "Sunlight (AM1.5G) offers 1.1 mA/cm² above the band gap of 3.18 eV, of which a film 500 nm thick on a mirror, with no reflection at its front, absorbs 1.1. With only the radiative loss of a perfect absorber with that gap, a film's efficiency would be 2.8%.", "Spin–orbit coupling, which is left out, narrows the least direct gap by 0.24 eV, and may move the onsets by as much.", "The remaining notes are on the crystal's structure and ground state.", "The crystal's relaxation began in space group Pnma with 20 atoms in the primitive cell, and ended within 0.03 Å of the higher symmetry of space group Pm-3m.", "The crystal lies 12 meV per atom above another structure of this formula, one from Alexandria in space group P6_3/mmc."]}, "run_times": {"this_property": ["HSE06 single point with band energies (5 atoms, 54 k-points, bands at 1 k-point): 12 s on 16 vCPUs (Intel Xeon).", "r²SCAN+rVV10 single point with independent-particle optics (5 atoms, 5×5×5 k-mesh, 56 bands, k·p interpolation between the k-points): 26 s on 4 vCPUs (Intel Xeon).", "r²SCAN+rVV10 single point with independent-particle optics (5 atoms, 5×5×5 k-mesh, 1 k-point for the optics, 14 empty bands): 12 s on 4 vCPUs (Intel Xeon).", "Together these used 5.7 vCPU-minutes."]}}